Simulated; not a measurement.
{"formula": "LaMgCu", "space_group": "P-62m", "property": "plasma frequency and Fermi velocity", "method": {"name": "r²SCAN", "program": "The DFT code and BoltzTraP2 26.3.1", "known_error": "In our tests on 28 metals, its plasma frequencies missed the measured ones by 13% in the median and were mostly too high, most of all in the magnets Fe and FeSn, at 1.7 and 2.6 times the measured."}, "notes": ["BoltzTraP2 interpolated the bands from 228 irreducible k-points. The sums over the Fermi surface are at 300 K, without spin–orbit coupling. The plasma frequency is Drude's, unscreened. All electrons are taken to have one mean free path λ, which isn't calculated. Correlations that make electrons heavier are left out."], "values": {"plasma_frequency_eV": 3.2, "rms_fermi_velocity_1e5_m_per_s": 3.2, "resistivity_times_mean_free_path_1e-16_ohm_m2": 16.6, "lowest_plasma_frequency_eV": 2.94, "highest_plasma_frequency_eV": 3.66, "resistivity_times_mean_free_path_along_best_axis_1e-16_ohm_m2": 13.4, "resistivity_times_mean_free_path_along_worst_axis_1e-16_ohm_m2": 18.8}, "structure": {"cell": {"a": 7.801, "c": 4.079}, "sites": [["La", "3f", 0.4201, 0, 0], ["Mg", "3g", 0.7683, 0, 0.5], ["Cu", "1a", 0, 0, 0], ["Cu", "2d", "1/3", "2/3", 0.5]], "relaxed_in": "r²SCAN", "starting_structure": "a calculated one from the Materials Project"}, "ground_state": {"method": "r²SCAN", "program": "dft", "energy_above_hull_meV_per_atom": 9, "magnetic_order": "none"}, "notes_on_the_results": {"notes": ["The plasma frequency is 2.94 eV in the ab plane and 3.66 along c, with a root mean square of 3.20. On their own k-mesh, these sums have 0.91 states per eV and atom at the Fermi level.", "The resistivity times λ is 18.8 × 10⁻¹⁶ Ω m² in the ab plane and 13.4 along c, with a harmonic mean of 16.6."]}, "run_times": {"this_property": ["r²SCAN single point with band energies (9 atoms, 250 k-points, bands at 49 k-points): 26 s on 4 vCPUs (AMD EPYC).", "r²SCAN single point with band energies, 4 runs (9 atoms, 250 k-points): from 13 s (bands at 108 k-points) to 23 s (bands at 320 k-points) on 16 vCPUs (AMD EPYC), summing to 73 s.", "BoltzTraP2, band interpolation and Boltzmann transport, 3 runs (9 atoms, 6 bands): from 2 s (49 irreducible k-points) to 3 s (228 irreducible k-points) on 4 vCPUs (AMD EPYC), summing to 8 s.", "Together these used 22 vCPU-minutes."]}}